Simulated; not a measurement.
{"formula": "Cs2CdCr4O14·2H2O", "space_group": "P-1", "property": "dielectric response", "method": {"name": "r²SCAN perturbation theory, at 0 K", "program": "dft", "known_error": "In our tests against measurements, in r²SCAN, electronic permittivities under 5, in transition metals' compounds, were typically 10% off (4 crystals), and static ones under 20 were 4% off (85, mostly measured at room temperature), but no tested crystal was molecular or hydrogen-bonded."}, "notes": ["Harmonic stretches of bonds to H lie several per cent above the real ones.", "Any group that turns in the real crystal, and would add to the static permittivity, is held here in one orientation.", "The indices and the reflectance, at normal incidence, hold well below the gap and above the vibrations, and the polarisability is by Clausius and Mossotti's relation. A single permittivity is a mean over directions, and the single index and the reflectance follow from the mean electronic permittivity. The principal indices are listed lowest first, and the birefringence is their spread.", "Tensors have x along a and y in the plane of a and b, and a Born tensor is that of the atom at its site's listed position, with a row for each direction of the field. An element's sites are numbered in the structure's order.", "The listed frequencies are harmonic, at Γ and transverse, with each degenerate set given once. Stability away from Γ wasn't calculated.", "The remaining notes are on the crystal's structure and ground state.", "In a chromate or an alkali metal's vanadate, the gap in r²SCAN can be too wide, as four were by 15 to 23% in our tests."], "structure": {"cell": {"a": 7.542, "b": 7.968, "c": 8.042, "alpha": 90.99, "beta": 117.77, "gamma": 97.03}, "sites": [["Cs", "2i", 0.2647, 0.6679, 0.7422], ["Cd", "1a", 0, 0, 0], ["Cr", "2i", 0.262, 0.1724, 0.4944], ["Cr", "2i", 0.2894, 0.6496, 0.2436], ["O", "2i", 0.111, 0.5731, 0.2856], ["O", "2i", 0.1036, 0.1596, 0.2698], ["O", "2i", 0.1709, 0.267, 0.6101], ["O", "2i", 0.2257, 0.1879, 0.9572], ["O", "2i", 0.2344, 0.8151, 0.1246], ["O", "2i", 0.3026, 0.9897, 0.5651], ["O", "2i", 0.3356, 0.51, 0.1261], ["O", "2i", 0.5067, 0.7072, 0.4637], ["H", "2i", 0.1924, 0.2082, 0.8264], ["H", "2i", 0.2414, 0.3004, 0.0181]], "relaxed_in": "r²SCAN", "starting_structure": "a calculated one from the Materials Project"}, "values": {"static_permittivity": 6.13, "electronic_permittivity": 2.92, "ionic_permittivity": 3.21, "refractive_index": 1.71, "principal_refractive_indices": [1.664, 1.694, 1.767], "birefringence": 0.103, "reflectance_below_the_gap": 0.068, "electronic_polarisability_Å3_per_formula_unit": 39.4, "static_permittivity_tensor": [[6.1, 0.06, 0.32], [0.06, 5.49, 0.37], [0.32, 0.37, 6.79]], "electronic_permittivity_tensor": [[2.9, 0, 0.13], [0, 2.85, 0.1], [0.13, 0.1, 3.01]], "born_charges_e": [{"site": "Cs", "mean": 1.44, "tensor": [[1.56, -0.03, -0.09], [0.04, 1.42, -0.2], [-0.08, -0.13, 1.35]]}, {"site": "Cd", "mean": 2.81, "tensor": [[2.2, -0.03, 0.38], [-0.34, 2.88, -0.15], [0.19, 0.2, 3.35]]}, {"site": "Cr1", "mean": 3.06, "tensor": [[3.36, 0.29, 0.06], [0.16, 2.81, 0.15], [0.91, 0.55, 2.99]]}, {"site": "Cr2", "mean": 3.04, "tensor": [[2.88, -0.11, 0.93], [0.08, 2.98, 0.55], [-0.03, -0.12, 3.24]]}, {"site": "O1", "mean": -1.08, "tensor": [[-1.9, -0.7, 0.29], [-0.79, -0.7, 0.1], [0.42, 0.2, -0.64]]}, {"site": "O2", "mean": -1.47, "tensor": [[-0.7, -0.06, -0.43], [0.01, -0.63, -0.17], [-0.43, -0.2, -3.07]]}, {"site": "O3", "mean": -1.25, "tensor": [[-1.75, 0.53, 0.97], [0.43, -0.84, -0.39], [0.7, -0.33, -1.16]]}, {"site": "O4", "mean": -1.25, "tensor": [[-1.11, -0.2, 0.31], [-0.1, -1.18, -0.26], [0.16, -0.23, -1.45]]}, {"site": "O5", "mean": -1.3, "tensor": [[-0.64, 0.63, -0.45], [0.36, -1.95, 0.83], [-0.29, 1.02, -1.33]]}, {"site": "O6", "mean": -0.92, "tensor": [[-0.47, 0.11, -0.06], [0.15, -1.95, 0.55], [-0.08, 0.37, -0.35]]}, {"site": "O7", "mean": -1.3, "tensor": [[-1.02, 0.65, 0.36], [0.86, -1.66, -0.87], [0.51, -0.74, -1.21]]}, {"site": "O8", "mean": -1.73, "tensor": [[-2.31, -1.1, -1.44], [-0.97, -1.03, -0.72], [-1.58, -0.82, -1.83]]}, {"site": "H1", "mean": 0.66, "tensor": [[0.64, 0.16, -0.66], [0.02, 0.21, 0.01], [-0.28, -0.15, 1.13]]}, {"site": "H2", "mean": 0.7, "tensor": [[0.36, -0.16, 0.01], [-0.07, 1.06, 0.5], [-0.04, 0.49, 0.66]]}], "infrared_active_frequencies_cm-1": [47, 59, 63, 67, 72, 77, 89, 90, 109, 110, 145, 167, 179, 217, 235, 246, 252, 340, 351, 374, 378, 379, 387, 399, 419, 575, 588, 753, 773, 803, 940, 961, 964, 969, 1023, 1034, 1659, 3382, 3437], "permittivity_that_each_adds": [0.4, 0.14, 0.28, 0.01, 0.2, 0.25, 0.07, 0.55, 0.08, 0.06, 0.2, 0.1, 0.03, 0.09, 0.01, 0.02, 0.03, 0.0, 0.02, 0.03, 0.0, 0.01, 0.0, 0.0, 0.0, 0.05, 0.0, 0.18, 0.01, 0.1, 0.04, 0.04, 0.06, 0.05, 0.03, 0.02, 0.0, 0.01, 0.02], "other_optical_frequencies_cm-1": [41, 42, 45, 59, 60, 65, 77, 80, 100, 107, 127, 140, 160, 205, 231, 238, 242, 325, 350, 374, 376, 384, 391, 401, 414, 572, 600, 758, 763, 791, 932, 956, 974, 983, 1022, 1030, 1660, 3382, 3433], "highest_polar_longitudinal_frequency_cm-1": 3466}, "ground_state": {"method": "r²SCAN", "program": "dft", "energy_above_hull_meV_per_atom": 0, "magnetic_order": "none"}, "notes_on_the_results": {"notes": ["Of the 3.21 that the ions add to the mean permittivity, 0.55 comes from the vibration at 90 cm⁻¹ (kinetic energy 34% O, 33% Cs and 23% Cr), 0.40 from that at 47 cm⁻¹ (56% Cs, 24% O and 13% Cr) and 0.28 from that at 63 cm⁻¹ (43% Cs, 35% O and 15% Cr). The polar vibrations' mean frequency, weighted by what each adds and taken over inverse squares, is 81 cm⁻¹.", "The lowest optical vibration's kinetic energy is 80% Cs and 12% O, and the highest one's 93% H.", "The structure's symmetry forbids piezoelectricity."]}, "run_times": {"this_property": ["r²SCAN DFPT Γ-point phonons, permittivity and Born charges with their ground state (27 atoms, 48 k-points, further k-points of its own for the field's response): 2.1 min on 16 vCPUs (AMD EPYC)."]}}